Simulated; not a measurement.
{"material": "amorphous Si₅₂B₂₈Ge₁₂Sr₈ oxide", "nominal_atomic_percent": {"B": 10.07, "Ge": 4.32, "O": 64.03, "Si": 18.71, "Sr": 2.88}, "how_its_cells_were_made": "The learned potential PET-MAD-S 1.6 cooled 6 melts of about 100 atoms (starting temperature 4000 to 4500 K) at 110 to 120 K/ps, with its pressure corrected to DFT's, to 45% of their starting temperature, and then to 300 K in a few ps. VASP, in r²SCAN+rVV10 without spin, then relaxed each glass's atoms and volume at 0 K. Springs kept the hot anions from pairing. So fast a quench leaves more disorder than a real glass has, and the composition may really crystallise or unmix.", "cell": "Number 5 of 6. One cell's values scatter about the glass's.", "atoms_in_the_cell": {"B": 10, "Ge": 4, "O": 64, "Si": 19, "Sr": 3}, "structure": {"method": "A learned potential's quench, last relaxed in r²SCAN+rVV10 by our DFT code.", "cubic_cell_side_angstrom": 11.475, "positions_angstrom": {"B": [[11.36, 7.61, 8.62], [1.84, 7.3, 10.13], [1.85, 9.67, 6.54], [5.89, 6.65, 6.39], [7.8, 5.22, 10.54], [5.86, 10.25, 6.19], [3.09, 5.12, 1.62], [3.88, 10.37, 7.61], [2.64, 11.21, 3.31], [0.12, 9.82, 4.87]], "Ge": [[9.58, 5.33, 1.2], [4.75, 1.45, 2.68], [8.74, 0.93, 6.85], [3.21, 3.68, 4.05]], "O": [[0.92, 6.09, 5.72], [6.55, 8.51, 9.2], [9.53, 8.97, 2.39], [9.84, 2.3, 6.68], [9.88, 2.13, 1.09], [4.28, 2.33, 4.15], [2.51, 10.3, 7.59], [6.93, 1.91, 10.76], [10.89, 1.93, 3.53], [2.56, 2.0, 9.86], [7.88, 1.35, 8.32], [9.58, 10.91, 7.04], [7.65, 1.0, 5.47], [7.03, 8.26, 3.01], [4.46, 2.41, 1.34], [6.41, 7.55, 5.54], [0.01, 8.45, 4.81], [0.5, 3.6, 10.55], [10.5, 11.1, 1.33], [7.01, 10.93, 9.85], [10.97, 10.6, 3.97], [11.4, 6.32, 8.15], [2.96, 7.92, 10.59], [4.54, 8.41, 3.89], [1.54, 3.31, 3.87], [8.36, 2.4, 3.31], [0.26, 0.99, 10.93], [6.75, 6.05, 7.3], [6.29, 0.8, 3.15], [10.42, 8.48, 8.29], [3.59, 4.91, 2.88], [1.64, 5.98, 10.38], [0.26, 1.78, 8.5], [0.95, 8.07, 9.43], [5.38, 7.96, 0.07], [6.71, 10.18, 7.27], [9.29, 0.5, 10.5], [3.83, 11.4, 2.7], [9.0, 7.43, 4.52], [11.11, 5.74, 0.46], [4.51, 10.44, 6.37], [3.81, 5.99, 0.83], [0.77, 1.74, 5.86], [8.68, 6.61, 1.88], [4.59, 10.33, 8.77], [2.44, 5.46, 7.77], [7.56, 6.58, 10.68], [4.55, 6.38, 6.43], [8.63, 11.28, 3.26], [7.16, 4.53, 9.5], [0.81, 10.35, 5.97], [2.3, 9.89, 3.59], [3.36, 4.19, 5.71], [0.32, 3.99, 7.13], [1.94, 4.56, 1.12], [6.38, 9.97, 4.96], [3.26, 8.45, 1.61], [10.0, 4.27, 2.51], [2.18, 7.34, 3.77], [5.27, 6.29, 9.51], [8.64, 4.58, 11.38], [4.87, 4.29, 7.97], [2.17, 8.39, 6.22], [1.77, 0.71, 3.65]], "Si": [[3.11, 8.54, 3.19], [0.91, 4.93, 11.37], [0.9, 5.46, 7.21], [8.63, 7.76, 3.04], [9.78, 2.68, 2.62], [1.3, 7.51, 5.11], [6.08, 8.53, 4.25], [6.06, 5.24, 8.55], [6.2, 10.04, 8.84], [7.71, 1.01, 3.84], [6.2, 7.38, 10.29], [9.91, 10.48, 2.72], [1.01, 2.15, 9.98], [0.86, 1.89, 4.24], [10.32, 0.83, 0.25], [3.78, 5.05, 6.97], [3.85, 7.55, 0.42], [11.4, 2.44, 7.04], [7.77, 0.92, 9.9]], "Sr": [[8.78, 8.55, 6.54], [11.25, 10.7, 8.77], [4.73, 2.64, 10.57]]}}, "density": {"method": "The volume that VASP's r²SCAN+rVV10 gave after the learned potential's quench.", "known_error": "It was 4% from the measured density (root mean square) in 45 oxide glasses and dense films.", "g_per_cm3": 2.44}, "thermal_conductivity": {"method": "Calculated by the harmonic theory of Allen and Feldman, in r²SCAN+rVV10 without spin, by our plane-wave PAW DFT code. That relaxed the cell's atoms again at its volume, to 0.003 eV/Å, and found its force constants by perturbation theory, at 500 eV and Γ. They were interpolated to 4×4×4 wavevectors, with the long-ranged forces of the Born charges. A mode's diffusivity sums its couplings to the others by the heat flux, and we gave that sum's delta function a Gaussian's standard deviation of 1.5 meV, which is four spacings of the lower half of the modes. The modes have Bose–Einstein statistics, and the structure is frozen at every temperature. Anharmonicity, the long free paths of sound waves, any electrons' heat and a film's interfaces are left out.", "known_error": "It usually reads low, and it failed its check on films. For about 55 bulk oxide glasses at room temperature, it gave a median 0.8 of the measured value, and 0.65 to 1.1 for eight in ten. About a quarter of those were measured as diffusivities, which we multiplied by our own heat capacities. For 19 oxide and nitride films the median was 0.8 too, but that range was 0.5 to 1.6, and it predicted the changes between one laboratory's films no better than assuming none. In–Zn and In–Ga–Zn oxides read 0.45 to 0.75, and no oxide of Hf or Zr could be checked. Other temperatures are nearly unchecked, and the cold values can be much lower still, as Si₃N₄'s was at 100 K.", "cautions": ["Some of these results are doubtful; see the notes after them."], "at_300_k_w_per_m_k": 0.618, "along_x_y_and_z_at_300_k_w_per_m_k": [0.671, 0.497, 0.686], "by_temperature_w_per_m_k": {"100 K": 0.358, "150 K": 0.462, "200 K": 0.531, "250 K": 0.581, "300 K": 0.618, "400 K": 0.671, "500 K": 0.707, "600 K": 0.731}, "notes_on_the_results": {"cautions": ["In this cell, some interpolated modes away from Γ are imaginary, and are left out."]}}, "dielectric_response": {"method": "Perturbation theory in r²SCAN+rVV10 by our DFT code, on a shifted 2×2×2 mesh, with the ions' part from the harmonic modes at Γ. One soft mode can dominate that part in a cell.", "known_error": "These weren't themselves checked against measurements. In 356 oxide cells both constants were a median 2% above those of a method in VASP, whose static constant erred by about 25% against measured oxides. That one was 1.6 to 1.8 times too high for five of nine films with much La or Zr, and only 0.4 to 0.6 of the four highest measured constants, those of Nb₂O₅, SrTa₂O₆, LaLuO₃ and a bismuth borate.", "electronic_dielectric_constant": 2.22, "static_dielectric_constant": 4.53, "mean_born_charges_e": {"B": 2.13, "Ge": 3.21, "O": -1.6, "Si": 3.22, "Sr": 2.4}}, "run_times": ["r²SCAN+rVV10 relaxation, perturbation theory with a field and Allen–Feldman sums in our DFT code (100 atoms): 437 s on 16 vCPUs (AMD EPYC)."]}